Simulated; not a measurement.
{"title": "A matched pair for the selective deposition of HfO₂: Hf(NMe₂)₄, with acetone as the inhibitor, on Ru(0001) and on HfO₂", "precursor": "Hf(NMe₂)₄ [tetrakis(dimethylamido)hafnium]", "inhibitor": "acetone", "series": ["Selective deposition: Hf(NMe₂)₄ [tetrakis(dimethylamido)hafnium], after each inhibitor, on two surfaces. The first is bare Ru(0001), and the second is amorphous HfO₂ with 6.7 OH per nm²"], "method": "Plane-wave PAW DFT, on periodic slabs. Learned potentials quenched any glass and proposed the poses and paths, and r²SCAN+rVV10 refined the lowest, so it gives the structures, bond lengths and charges. The other functionals' energies are single points on those structures, with hybrids only where the slab has a gap. A lower pose or path may exist, and only a few sorts of first reaction were searched. On a layer those were up to three sorts at what is left of the surface, and one attack on the inhibitor.", "known_errors": "Such calculations failed our test of whether they predict a measured selectivity. A kinetic rule, which we fixed beforehand, turned their energies into a call of growth on one surface, on the other, or with no selectivity. It was right for 22 of 50 published cases (44%), where always saying “no selectivity” is right for 25. Of the 25 selective cases it got 6 and had 3 backwards, and it called 9 of the other 25 selective. Where all the functionals agreed it was right for 19 of 38. On 24 further cases it got 11, as does that same guess. This tests the slabs, the energies and that rule together, and says nothing of any one energy's accuracy. The simpler comparisons of rates that are given here weren't tested themselves, and neither they nor the methods' agreement should be read as a forecast of whether or where a film grows. Each surface is one small, ideal patch, which is taken to stay as it is. A rate is that of the most reactive site that was found, however scarce, so a face with few such sites can seem as reactive as one with many. Steps, grain boundaries, dirt, later reactions, the precursor's decomposition in the gas and the growth of nuclei are left out, so a ratio of first steps' rates isn't a film's selectivity. This method's transition states missed our check against measurements: r²SCAN+rVV10 put 18 of 19, mostly of small molecules on silicon and metals, lower against the gas than experiments do, and was off by 0.38 eV on average (76% of their mean size, or 3.7 decades in a rate at 250 °C), and rev-vdW-DF2 by 0.30 eV (59%). A second check judged r²SCAN+rVV10's mean errors by pass marks that we fixed beforehand. Its measurements are mostly of small molecules, and its desorptions mostly of weakly bound ones, near 200 K. The 55 free-energy barriers to desorption from metals were 22% off, mostly too high, which passes, but is no better than guessing one value for all (rev-vdW-DF2 was 30% off, mostly too low, and misses). Without Au and Ag r²SCAN+rVV10's error is 32%, which would miss. The 31 on bare oxides and graphite were 18% off, which passes (rev-vdW-DF2 was 29% off, and misses). The 20 prefactors of desorption were 1.5 decades off, mostly too high, which only just passes, but is no better than guessing one value for all. The 16 free-energy barriers to a first reaction on metals were 26% off, mostly too low, which misses (rev-vdW-DF2 was 26% off, mostly too low, and misses). The 14 free-energy barriers to a layer's decomposition on metals were 51% off, mostly too high, which misses, and is no better than guessing one value for all (rev-vdW-DF2 was 50% off, and misses). The worst was four times too high, in a perfect layer that left its fragments no free site, and 3 more layers gave no value. The 10 chances that a precursor reacts at a collision were 4.2 decades off, too high in 8, which misses, and is no better than guessing one value for all (rev-vdW-DF2 was 4.0 decades off, too high in 8, and misses). About half of those references are our estimates from the dose that saturates a face, whereas the calculation is for its best site. The 12 chances that H₂ or CH₄ reacts at a collision with a metal were 1.6 decades off, too high in 12, which passes (rev-vdW-DF2 was 1.0 decades off, too high in 10, and passes). The 43 full layers' densities were 27% off, which misses. On metals the outcome was right for 42 of 43 molecules that react on heating, and 18 of 27 that leave whole, which misses. Another 5 of its slowest cases hadn't ended. No rate was checked for a precursor of Mo, Ru or Hf, on a native oxide, or for any precursor on a layer.", "definitions": "Energies are electronic ones, in eV, with no zero-point term. A binding energy, a top and a reaction energy count from the surface and the molecule apart, and are negative where they lie lower. A reaction's top is its highest saddle, or what stands in for one, and its products may lie higher still. Its barrier is that top above the whole molecule's bound state, as it's given. No barrier was searched between that state and the gas or a path's start, so the desorption barrier is taken as the binding's size. A reaction's values are those of the site where its path was followed, and its product may lie lower at another. A table of the fastest reaction's rates takes each method's own fastest at each temperature. But on a layer each reaction's way in from the gas was followed too, and gives the top where it's the harder step. A star marks what is bound to the surface, and ·H a molecule or ligand that has taken up a hydrogen.", "rates": {"about": "Rates are by transition-state theory, from each named method's energies on r²SCAN+rVV10's structures, with a value for each temperature. The spread is the range of the methods' logarithms. rev-vdW-DF2 and optB88-vdW are close kin, so their agreement shows little. Gases are ideal, with their translation, rigid rotation, symmetry number and spin. Calculated vibrations are r²SCAN+rVV10's harmonic ones, of the whole molecule and of the surface's light atoms that it engages. A small imaginary one counts as real, and any under 50 cm⁻¹ is raised to that. Estimated vibrations come from a rule of ours, which turns a gas's rigid motions into soft vibrations and is fitted to calculated ones, so their prefactors are only typical ones. On 919 calculated states, most of them outside that fit, it misses the free energy's thermal part by 12% on average (about 13-fold in a rate at 280 °C), and by far more with bulky ligands, so it's shifted to match a like calculated state where there is one. For a bulky precursor that is bonded or reacting on an insulator's layer, that shift instead comes from fits of ours to how tightly its structure is held, made on about 4,000 calculated states. With each face left out in turn, they miss those states' thermal part by 5% on average (about threefold in a rate at 250 °C). They're less sure in the most crowded states, and at a top that is no saddle. On a conductor's layer the same fits are used, and are less sure, since they were made on insulators. They're corrected there by half of their mean miss on the clean face, for that precursor or else for others. Every site is taken to cover 0.2 nm², to match the calculated one, to ignore its neighbours and to trap each molecule that strikes it while it's empty. Desorption follows from that by detailed balance. “At once” marks a constant over kT/h, about 10¹³ s⁻¹, where this theory fails and no spread is given. A reaction's rate is how fast an unreacted site is converted for good, if that were its only reaction. A product can fall back until its by-product leaves, or until a further step uses it up, which is assumed to take a second. Only the time that a site spends unreacted is counted, so a rate can exceed that step's. An H atom that splits off an arriving molecule on a metal is assumed not to return. The rate includes the wait for a molecule, so it can't exceed the collisions, and methods that all reach that limit may still differ on the barrier. Tunnelling, other conformers and a weakly bound molecule's free gliding are left out, so the spread isn't the whole error. These are single steps on an ideal face, and not rates of growth.", "celsius": [150, 250, 350], "pressures_Pa": {"precursor": 10, "inhibitor": 100}}, "surfaces": {"Ru(0001)": {"is": "bare Ru(0001)", "work_function_eV": {"r²SCAN+rVV10": 5.15}}, "HfO₂": {"is": "amorphous HfO₂ with 6.7 OH per nm²", "note": "This is one patch of 1.2 nm² of one glass, whose sites differ from each other and from other patches'.", "slab's_band_edges_from_the_vacuum_eV": {"r²SCAN+rVV10": {"highest_filled": -5.69, "lowest_empty": -1.4}, "HSE06-D3(BJ)": {"highest_filled": -6.39, "lowest_empty": -1.07}}}}, "precursor_on_the_clean_surfaces": {"Ru(0001)": {"cell": "1.01 nm², 64 atoms before the gas, 3×3 k-points and 510 eV", "doubts": ["Some of these results are doubtful; see the notes after them."], "whole_molecule": {"held_by": "3 bonds between its Hf and the face's Ru and 3 bonds between its N and the face's Ru", "shortest_distances_Å": {"its Hf to the face's Ru": 2.85, "its N to the face's Ru": 2.22}, "its_most_stretched_bond": "Hf–N, by 5%", "bader_charge_of_the_bound_molecule_e": 0.01, "binding_energy_eV": {"r²SCAN+rVV10": -4.0, "rev-vdW-DF2": -3.24, "optB88-vdW": -3.21, "spread": "0.79 eV (20%)"}, "vibrations": "calculated", "desorption": {"log10_rate_constant_per_second": {"r²SCAN+rVV10": [-23.9, -14.8, -8.6], "rev-vdW-DF2": [-14.8, -7.4, -2.5], "optB88-vdW": [-14.5, -7.2, -2.3], "spread": [9.4, 7.6, 6.3]}}}, "fastest_reaction_by_r²SCAN+rVV10_at_250_C": {"equation": "Hf(NMe₂)₄ → C₈H₂₃HfN₄* + H*, by C–H scission", "doubts": ["Some of these results are doubtful; see the notes after them."], "sort": "scission of one of its C–H bonds", "lengths_at_its_top_Å": {"C–H, parting": 1.52}, "bader_charge_of_the_gas's_atoms_at_its_end_e": -0.48, "barrier_eV": {"r²SCAN+rVV10": 0.43, "rev-vdW-DF2": 0.4, "optB88-vdW": 0.49, "spread": "0.09 eV (21%)"}, "reaction_energy_eV": {"r²SCAN+rVV10": -4.51, "rev-vdW-DF2": -3.7, "optB88-vdW": -3.55, "spread": "0.96 eV (21%)"}, "vibrations": "calculated", "notes_on_the_results": {"doubts": ["On its path the molecule comes near its periodic image, so the values include that contact."]}}, "log10_rate_of_the_fastest_reaction_per_site_per_second": {"r²SCAN+rVV10": [4.1, 4.1, 4.0], "rev-vdW-DF2": [4.1, 4.1, 4.0], "optB88-vdW": [4.1, 4.1, 4.0], "spread": [0.0, 0.0, 0.0]}, "other_reactions": [{"equation": "Hf(NMe₂)₄ → Hf(NMe₂)₃* + NMe₂*", "doubts": ["Some of these results are doubtful; see the notes after them."], "r²SCAN+rVV10": {"reaction_energy_eV": -3.94}, "notes_on_the_results": {"doubts": ["At 250 °C its product mostly falls back.", "On its path the molecule comes near its periodic image, so the values include that contact."]}}], "notes_on_the_results": {"doubts": ["The bound molecule comes within 2.8 Å of its periodic image, so its energy includes that contact."]}}, "HfO₂": {"cell": "1.19 nm², 105 atoms before the gas, 1×1 k-points and 540 eV", "doubts": ["Some of these results are doubtful; see the notes after them."], "whole_molecule": {"held_by": "1 bond between its Hf and the face's O, 1 bond between its N and the face's Hf and 1 hydrogen bond between its N and the face's H", "shortest_distances_Å": {"its Hf to the face's O": 2.13, "its N to the face's Hf": 2.33, "its N to the face's H": 1.88}, "its_most_stretched_bond": "Hf–N, by 11%", "bader_charge_of_the_bound_molecule_e": 0.07, "binding_energy_eV": {"r²SCAN+rVV10": -2.19, "rev-vdW-DF2": -1.83, "optB88-vdW": -2.14, "HSE06-D3(BJ)": -2.18, "ωB97M-V": -2.24, "spread": "0.41 eV (19%)"}, "vibrations": "calculated", "desorption": {"log10_rate_constant_per_second": {"r²SCAN+rVV10": [-2.5, 2.2, 5.5], "rev-vdW-DF2": [1.7, 5.7, 8.3], "optB88-vdW": [-1.9, 2.7, 5.9], "HSE06-D3(BJ)": [-2.4, 2.3, 5.5], "ωB97M-V": [-3.2, 1.7, 5.0], "spread": [4.9, 4.0, 3.3]}}}, "fastest_reaction_by_r²SCAN+rVV10_at_250_C": {"equation": "O–H* + Hf(NMe₂)₄ → O–Hf(NMe₂)₃* + HNMe₂", "doubts": ["Some of these results are doubtful; see the notes after them."], "sort": "exchange of its NMe₂ with the face's O–H", "lengths_at_its_top_Å": {"O–H, parting": 1.1, "H–N, forming": 1.5, "Hf–O, forming": 2.56}, "barrier_eV": {"r²SCAN+rVV10": 0.13, "rev-vdW-DF2": 0.16, "optB88-vdW": 0.12, "HSE06-D3(BJ)": 0.13, "ωB97M-V": 0.11, "spread": "0.05 eV (38%)"}, "desorption_barrier_of_the_by_product_eV": {"r²SCAN+rVV10": 1.08, "rev-vdW-DF2": 0.94, "optB88-vdW": 1.08, "HSE06-D3(BJ)": 0.92, "ωB97M-V": 1.17, "spread": "0.25 eV (23%)"}, "vibrations": "calculated and estimated", "notes_on_the_results": {"doubts": ["Another proposed path, which might be lower, came to nothing in DFT."]}}, "log10_rate_of_the_fastest_reaction_per_site_per_second": {"r²SCAN+rVV10": [4.1, 4.1, 4.0], "rev-vdW-DF2": [4.1, 4.1, 3.9], "optB88-vdW": [4.1, 4.1, 4.0], "HSE06-D3(BJ)": [4.1, 4.1, 4.0], "ωB97M-V": [4.1, 4.1, 4.0], "spread": [0.0, 0.0, 0.1]}, "other_reactions": [{"equation": "Hf(NMe₂)₄ → HfC₈H₂₄N₄(H)*, with what it took from the face in brackets", "no_result": "DFT followed it, but its top, its product or its rate was unsound, so its values are left out. As calculated it wasn't clearly faster than those that are given, though it might be."}, {"equation": "Hf(NMe₂)₄ → Hf(NMe₂)₃* + NMe₂*", "no_result": "DFT followed it, but its top, its product or its rate was unsound, so its values are left out. As calculated it wasn't clearly faster than those that are given, though it might be."}], "notes_on_the_results": {"doubts": ["The face has rearranged under the bound molecule, in that 1 of its Hf–O bonds parted. The binding includes that, and no barrier to it was searched for."]}}}, "inhibitor_on_the_clean_surfaces": {"Ru(0001)": {"cell": "1.01 nm², 64 atoms before the gas, 3×3 k-points and 540 eV", "whole_molecule": {"held_by": "1 bond between its C and the face's Ru and 2 bonds between its O and the face's Ru", "shortest_distances_Å": {"its C to the face's Ru": 2.13, "its O to the face's Ru": 2.16}, "its_most_stretched_bond": "C–O, by 17%", "bader_charge_of_the_bound_molecule_e": -0.61, "binding_energy_eV": {"r²SCAN+rVV10": -1.29, "rev-vdW-DF2": -1.06, "optB88-vdW": -1.05, "spread": "0.24 eV (19%)"}, "vibrations": "calculated", "desorption": {"log10_prefactor_per_second_at_250_C": 18.6, "log10_rate_constant_per_second": {"r²SCAN+rVV10": [3.7, 6.6, 8.5], "rev-vdW-DF2": [6.4, 8.8, 10.3], "optB88-vdW": [6.6, 8.9, 10.4], "spread": [2.9, 2.3, 1.9]}}}, "fastest_reaction_by_r²SCAN+rVV10_at_250_C": {"equation": "acetone → C₃H₅O* + H*, by C–H scission", "doubts": ["Some of these results are doubtful; see the notes after them."], "sort": "scission of one of its C–H bonds", "lengths_at_its_top_Å": {"C–H, parting": 1.39}, "bader_charge_of_the_gas's_atoms_at_its_end_e": -0.9, "barrier_eV": {"r²SCAN+rVV10": 0.31, "rev-vdW-DF2": 0.4, "optB88-vdW": 0.51, "spread": "0.20 eV (65%)"}, "top_eV": {"r²SCAN+rVV10": -0.98, "rev-vdW-DF2": -0.66, "optB88-vdW": -0.54, "spread": "0.44 eV (45%)"}, "reaction_energy_eV": {"r²SCAN+rVV10": -1.96, "rev-vdW-DF2": -1.62, "optB88-vdW": -1.48, "spread": "0.48 eV (24%)"}, "vibrations": "calculated", "log10_prefactor_per_second_at_250_C": 12.9, "notes_on_the_results": {"doubts": ["Its reaction energy is that of a lower form of the product, to which no way was calculated."]}}, "log10_rate_of_the_fastest_reaction_per_site_per_second": {"r²SCAN+rVV10": [5.5, 5.5, 5.4], "rev-vdW-DF2": [5.5, 5.5, 5.2], "optB88-vdW": [5.5, 5.2, 4.6], "spread": [0.0, 0.3, 0.8]}}, "HfO₂": {"cell": "1.19 nm², 105 atoms before the gas, 1×1 k-points and 540 eV", "whole_molecule": {"held_by": "1 bond between its O and the face's Hf", "shortest_distances_Å": {"its O to the face's Hf": 2.33}, "bader_charge_of_the_bound_molecule_e": 0.01, "binding_energy_eV": {"r²SCAN+rVV10": -1.06, "rev-vdW-DF2": -0.89, "optB88-vdW": -1.08, "HSE06-D3(BJ)": -1.08, "ωB97M-V": -1.11, "spread": "0.22 eV (21%)"}, "vibrations": "calculated", "desorption": {"log10_prefactor_per_second_at_250_C": 17.2, "log10_rate_constant_per_second": {"r²SCAN+rVV10": [5.8, 8.0, 9.5], "rev-vdW-DF2": [7.9, 9.7, 10.9], "optB88-vdW": [5.6, 7.9, 9.4], "HSE06-D3(BJ)": [5.6, 7.8, 9.3], "ωB97M-V": [5.3, 7.6, 9.1], "spread": [2.6, 2.1, 1.8]}}}, "fastest_reaction_by_r²SCAN+rVV10_at_250_C": {"equation": "acetone → acetone*, bound by its C and its O (one of its paths)", "doubts": ["Some of these results are doubtful; see the notes after them."], "sort": "addition of its C=O across an anion and a cation of the face's", "lengths_at_its_top_Å": {"C–O, forming": 2.06, "O–Hf, forming": 4.11}, "bader_charge_of_the_gas's_atoms_at_its_end_e": -0.15, "barrier_eV": {"r²SCAN+rVV10": 0.71, "rev-vdW-DF2": 0.74, "optB88-vdW": 0.82, "HSE06-D3(BJ)": 0.88, "ωB97M-V": 0.94, "spread": "0.23 eV (32%)"}, "top_eV": {"r²SCAN+rVV10": -0.35, "rev-vdW-DF2": -0.15, "optB88-vdW": -0.26, "HSE06-D3(BJ)": -0.21, "ωB97M-V": -0.17, "spread": "0.20 eV (57%)"}, "reaction_energy_eV": {"r²SCAN+rVV10": -1.07, "rev-vdW-DF2": -0.83, "optB88-vdW": -0.88, "HSE06-D3(BJ)": -1.05, "ωB97M-V": -0.96, "spread": "0.24 eV (22%)"}, "vibrations": "calculated", "log10_prefactor_per_second_at_250_C": 11.2, "notes_on_the_results": {"doubts": ["By r²SCAN+rVV10 at 250 °C its product mostly falls back, so its rate rests on the assumed further step, and would be higher if that is quicker."]}}, "log10_rate_of_the_fastest_reaction_per_site_per_second": {"rev-vdW-DF2": [-5.6, -7.3, -8.4], "optB88-vdW": [-5.2, -6.8, -8.0], "HSE06-D3(BJ)": [-3.2, -5.1, -6.6], "ωB97M-V": [-4.5, -6.0, -7.4]}, "other_reactions": [{"equation": "acetone → acetone*, bound by its C and its O (one of its paths)", "r²SCAN+rVV10": {"top_eV": -0.62, "reaction_energy_eV": -0.65}, "notes_on_the_results": {"doubts": ["At 250 °C its product mostly falls back."]}}, {"equation": "acetone → C₃H₅O* + H*, as an enolate", "doubts": ["Some of these results are doubtful; see the notes after them."], "r²SCAN+rVV10": {"reaction_energy_eV": -0.63}, "notes_on_the_results": {"doubts": ["At 250 °C its product mostly falls back.", "Its reaction energy is that of a lower form of the product, to which no way was calculated."]}}, {"equation": "acetone → C₃H₆O*, with new covalent bonds", "no_result": "DFT followed it, but its top, its product or its rate was unsound, so its values are left out. As calculated it wasn't clearly faster than those that are given, though it might be."}, {"equation": "O–H* + acetone → O–(acetone·H)*", "doubts": ["Some of these results are doubtful; see the notes after them."], "r²SCAN+rVV10": {"reaction_energy_eV": -0.8}, "notes_on_the_results": {"doubts": ["At 250 °C its product mostly falls back.", "Another proposed path, which might be lower, came to nothing in DFT.", "Its reaction energy is that of a lower form of the product, to which no way was calculated."]}}]}}, "inhibitor_layers": {"Ru(0001)": {"form": "a layer of C₃H₅O from acetone, held by C–Ru and O–Ru bonds (acetone → C₃H₅O* + ½ H₂)", "molecules_in_the_cell": 7, "molecules_per_nm2": 4.4, "height_Å": 4.4, "bonds_to_the_face": {"C–Ru": {"for_each_molecule": 2.1, "mean_Å": 2.29}, "O–Ru": {"for_each_molecule": 1.3, "mean_Å": 2.17}}, "share_of_the_face_hidden_from_above": 0.93, "widest_opening_from_above_Å": 1.4, "widest_opening_with_one_missing_Å": 2.0, "energy_of_adding_the_first_eV": {"r²SCAN+rVV10": -1.31, "rev-vdW-DF2": -1.09, "optB88-vdW": -1.02, "spread": "0.29 eV (22%)"}}, "HfO₂": {"no_layer": "No layer was built, since by r²SCAN+rVV10 the whole molecule leaves within a second even at 100 °C, and no reaction that was found would leave a lasting product within an hour at 1 kPa and up to 400 °C."}}, "precursor_on_a_full_layer": {"Ru(0001)": {"cell": "1.57 nm², with 163 atoms in the slab and its layer, 2×2 k-points and a cutoff of 540 eV", "doubts": ["Some of these results are doubtful; see the notes after them."], "whole_molecule": {"held_by": "no bond or hydrogen bond, going by distances", "shortest_distances_Å": {"its N to an inhibitor's H": 2.51}, "height_of_its_Hf_above_the_undisturbed_layer's_highest_heavy_atom_Å": 2.5, "bader_charge_of_the_bound_molecule_e": 0.01, "binding_energy_eV": {"r²SCAN+rVV10": -0.73, "rev-vdW-DF2": -0.64, "optB88-vdW": -1.03, "spread": "0.39 eV (53%)"}, "vibrations": "estimated", "desorption": {"log10_rate_constant_per_second": {"r²SCAN+rVV10": [11.7, "at once", "at once"], "rev-vdW-DF2": [12.8, "at once", "at once"], "optB88-vdW": [8.2, 10.3, 11.7], "spread": [4.6, null, null]}}}, "fastest_reaction_by_r²SCAN+rVV10_at_250_C": {"equation": "Hf(NMe₂)₄ → C₈H₂₃HfN₄* + H*, by C–H scission", "doubts": ["Some of these results are doubtful; see the notes after them."], "sort": "scission of one of its C–H bonds", "lengths_at_its_top_Å": {"C–H, parting": 1.89}, "barrier_eV": {"r²SCAN+rVV10": 1.52, "rev-vdW-DF2": 1.54, "optB88-vdW": 1.6, "spread": "0.08 eV (5%)"}, "top_eV": {"r²SCAN+rVV10": 0.79, "rev-vdW-DF2": 0.9, "optB88-vdW": 0.57, "spread": "0.33 eV (42%)"}, "reaction_energy_eV": {"r²SCAN+rVV10": 0.23, "rev-vdW-DF2": 0.35, "optB88-vdW": 0.01, "spread": "0.34 eV (148%)"}, "vibrations": "estimated", "log10_prefactor_per_second_at_250_C": 11.1, "notes_on_the_results": {"doubts": ["By r²SCAN+rVV10 at 250 °C its H could return within a second, so its rate holds only if that H is carried off.", "Its product has a HfC₈H₂₃N₄ with no bond to the face or the layer. Whether that would stay wasn't calculated.", "The search moved inhibitors by up to 1.6 Å across the face, and the energies include that. No barrier to those moves was calculated, so the layer may block more than this shows."]}}, "log10_rate_of_the_fastest_reaction_per_site_per_second": {"r²SCAN+rVV10": [-12.2, -10.7, -9.6], "rev-vdW-DF2": [-13.6, -11.8, -10.6], "optB88-vdW": [-9.7, -8.6, -7.9], "spread": [3.9, 3.2, 2.7]}, "other_reactions": [{"equation": "Hf(NMe₂)₄ → Hf(NMe₂)₃* + NMe₂*", "doubts": ["Some of these results are doubtful; see the notes after them."], "r²SCAN+rVV10": {"top_eV": 2.93, "reaction_energy_eV": 0.0}, "notes_on_the_results": {"doubts": ["The search moved inhibitors by up to 2.4 Å across the face, and the energies include that. No barrier to those moves was calculated, so the layer may block more than this shows."]}}, {"equation": "[C₃H₅O]* + Hf(NMe₂)₄ → NMe₂* + [C₃H₅O]Hf(NMe₂)₃*, where the inhibitor's group is in square brackets", "doubts": ["Some of these results are doubtful; see the notes after them."], "r²SCAN+rVV10": {"reaction_energy_eV": -0.4}, "notes_on_the_results": {"doubts": ["Its saddle wasn't followed down to the reactants and the products.", "Its product is a neutral HfC₉H₂₃N₃O with no bond to the face or the layer, which could desorb. That wasn't calculated, so its rate isn't that of anything's staying, and leaves out any escape before that product falls back."]}}], "notes_on_the_results": {"doubts": ["The search moved inhibitors by up to 2.0 Å across the face, and the energies include that. No barrier to those moves was calculated, so the layer may block more than this shows."]}}}, "precursor_on_a_layer_with_one_molecule_missing": {"Ru(0001)": {"cell": "1.57 nm², with 154 atoms in the slab and its layer, 2×2 k-points and a cutoff of 540 eV", "whole_molecule": {"held_by": "bonding of its Hf to an inhibitor's O", "shortest_distances_Å": {"its Hf to an inhibitor's O": 2.24}, "height_of_its_Hf_above_the_undisturbed_layer's_highest_heavy_atom_Å": 1.3, "bader_charge_of_the_bound_molecule_e": 0.18, "binding_energy_eV": {"r²SCAN+rVV10": -1.21, "rev-vdW-DF2": -0.86, "optB88-vdW": -1.19, "spread": "0.35 eV (29%)"}, "vibrations": "estimated", "desorption": {"log10_prefactor_per_second_at_250_C": 21.9, "log10_rate_constant_per_second": {"r²SCAN+rVV10": [7.1, 9.9, 11.8], "rev-vdW-DF2": [11.2, "at once", "at once"], "optB88-vdW": [7.3, 10.1, 12.0], "spread": [4.1, null, null]}}}, "fastest_reaction_by_r²SCAN+rVV10_at_250_C": {"equation": "Hf(NMe₂)₄ → C₈H₂₃HfN₄* + H*, by C–H scission", "doubts": ["Some of these results are doubtful; see the notes after them."], "sort": "scission of one of its C–H bonds", "lengths_at_its_top_Å": {"C–H, parting": 1.49}, "barrier_eV": {"r²SCAN+rVV10": 0.46, "rev-vdW-DF2": 0.52, "optB88-vdW": 0.5, "spread": "0.06 eV (13%)"}, "top_eV": {"r²SCAN+rVV10": -0.75, "rev-vdW-DF2": -0.35, "optB88-vdW": -0.69, "spread": "0.40 eV (53%)"}, "vibrations": "estimated", "log10_prefactor_per_second_at_250_C": 13.1, "notes_on_the_results": {"doubts": ["By r²SCAN+rVV10 at 250 °C its H could return within a second, so its rate holds only if that H is carried off.", "The search moved inhibitors by up to 1.9 Å across the face, and the energies include that. No barrier to those moves was calculated, so the layer may block more than this shows."]}}, "log10_rate_of_the_fastest_reaction_per_site_per_second": {"r²SCAN+rVV10": [4.1, 3.2, 2.0], "rev-vdW-DF2": [0.5, -0.6, -1.3], "optB88-vdW": [4.0, 2.7, 1.5], "spread": [3.6, 3.8, 3.3]}, "other_reactions": [{"equation": "Hf(NMe₂)₄ → Hf(NMe₂)₃* + NMe₂*", "doubts": ["Some of these results are doubtful; see the notes after them."], "r²SCAN+rVV10": {"top_eV": -0.13}, "notes_on_the_results": {"doubts": ["Its saddle wasn't followed down to the reactants and the products.", "The search moved inhibitors by up to 2.1 Å across the face, and the energies include that. No barrier to those moves was calculated, so the layer may block more than this shows."]}}]}}, "run_times": {"about": "Measured hours of all the calculations that this pair draws on, most of which other records share. A card is a GPU.", "programs": ["dft", "dft", "PET-MAD-S 1.6.0", "dft-python", "simple-dftd3 1.7"], "r²SCAN+rVV10": {"core_hours": 1546.95}, "rev-vdW-DF2": {"core_hours": 193.79}, "optB88-vdW": {"core_hours": 175.33}, "HSE06-D3(BJ)": {"core_hours": 77.85, "card_hours": 0.07}, "ωB97M-V": {"core_hours": 254.45, "card_hours": 0.15}, "searches, and other runs": {"core_hours": 448.61, "card_hours": 0.35}}}